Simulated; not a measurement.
{"formula": "LuTaO4", "space_group": "P2/c", "property": "Seebeck coefficient against doping and temperature", "of": {"carriers": "electrons"}, "method": {"name": "Boltzmann equation at a constant relaxation time, on HSE06's bands with spin–orbit coupling, as our own script fitted them to its levels and r²SCAN's", "program": "The DFT code and BoltzTraP2 26.3.1", "known_error": "In our only tests with gaps over 1 eV in r²SCAN, on three oxides and TiCoSb, whose gaps reach 2.2 eV, it fell short of all 14 measured coefficients, typically by a third."}, "notes": ["BoltzTraP2 interpolated the bands from 257 k-points that symmetry leaves distinct, and misses further points near the edges by about 2 meV.", "Each mass is that of one parabolic band with as many electrons and the same conductivity or Seebeck coefficient.", "The values without an axis are for grains of all orientations side by side. In so low a symmetry the axes are the conductivity's principal ones, which are found anew at each doping and temperature.", "While one sign of carrier conducts, the coefficient depends on how the relaxation time changes with energy, and not on its length. The second set of values has scattering in proportion to the density of states, which in doped crystals missed measurements by more, nearly always falling short, and sometimes had the wrong sign.", "Doping only moves the Fermi level in the static crystal's bands, which is crude at 10²¹ per cm³. Phonon drag and polarons are left out, and whether the crystal can be so doped or so heated isn't calculated.", "The remaining notes are on the crystal's structure and ground state.", "In a wide-gap oxide of Ti, V, Nb, Ta, Mo or W, the gap in r²SCAN is typically 0 to 15% below the measured edge of absorption, by our tests.", "With spin–orbit coupling a gap in r²SCAN is usually too narrow, so it needn't be nearer the real one than the gap without."], "caution": "Some of these results are doubtful; see the notes after them.", "values": {"net_doping_per_cm3": [1e+18, 1e+19, 1e+20, 1e+21], "seebeck_coefficient_microvolt_per_K": {"300 K": [-654, -456, -262, -96], "600 K": [-744, -546, -349, -164], "900 K": [-793, -595, -397, -204]}, "seebeck_coefficient_with_scattering_by_density_of_states_microvolt_per_K": {"300 K": [-596, -399, -207, -44], "600 K": [-682, -484, -287, -102], "900 K": [-734, -536, -338, -147]}, "seebeck_coefficient_by_axis_microvolt_per_K": {"best conducting": {"300 K": [-654, -456, -262, -98], "600 K": [-746, -547, -350, -165], "900 K": [-793, -594, -397, -204]}, "second": {"300 K": [-659, -461, -266, -95], "600 K": [-753, -555, -358, -176], "900 K": [-807, -609, -411, -219]}, "third": {"300 K": [-649, -451, -257, -90], "600 K": [-731, -532, -335, -147], "900 K": [-775, -577, -379, -185]}}, "conductivity_over_relaxation_time_1e18_per_ohm_m_s": {"300 K": [0.013, 0.13, 1.3, 11], "600 K": [0.01, 0.1, 1.0, 9.0], "900 K": [0.008, 0.08, 0.79, 7.2]}, "conductivity_over_relaxation_time_by_axis_1e18_per_ohm_m_s": {"best conducting": {"300 K": [0.022, 0.22, 2.1, 19], "600 K": [0.017, 0.17, 1.7, 15], "900 K": [0.013, 0.13, 1.3, 12]}, "second": {"300 K": [0.0091, 0.091, 0.9, 8.1], "600 K": [0.0075, 0.075, 0.75, 6.7], "900 K": [0.0061, 0.061, 0.61, 5.6]}, "third": {"300 K": [0.0086, 0.086, 0.84, 7.0], "600 K": [0.0063, 0.063, 0.62, 5.3], "900 K": [0.0045, 0.045, 0.44, 3.9]}}, "fermi_level_above_the_conduction_band_bottom_eV": {"300 K": [-0.13, -0.07, -0.01, 0.09], "600 K": [-0.33, -0.21, -0.09, 0.05], "900 K": [-0.55, -0.37, -0.19, 0.0]}, "conductivity_mass_in_electron_masses": {"300 K": [2.1, 2.1, 2.2, 2.5], "600 K": [2.7, 2.7, 2.8, 3.1], "900 K": [3.5, 3.5, 3.6, 3.9]}, "seebeck_mass_in_electron_masses": {"300 K": [3.5, 3.5, 3.5, 3.4], "600 K": [3.5, 3.5, 3.5, 3.5], "900 K": [3.4, 3.4, 3.4, 3.3]}, "highest_power_factor_over_relaxation_time_1e10_W_per_m_K2_s": {"300 K": 12, "600 K": 24, "900 K": 30}, "doping_at_that_power_factor_per_cm3": {"300 K": 4e+20, "600 K": 1e+21, "900 K": 1e+21}, "seebeck_coefficient_at_that_power_factor_microvolt_per_K": {"300 K": -149, "600 K": -167, "900 K": -204}, "gap_of_these_bands_eV": 5.75}, "structure": {"cell": {"a": 5.054, "b": 5.428, "c": 5.232, "beta": 96.04}, "sites": [["Lu", "2e", 0, 0.2309, 0.25], ["Ta", "2f", 0.5, 0.6967, 0.25], ["O", "4g", 0.2476, 0.0833, 0.595], ["O", "4g", 0.267, 0.4326, -0.0008]], "relaxed_in": "r²SCAN", "starting_structure": "a calculated one from the Materials Project"}, "ground_state": {"method": "r²SCAN", "program": "dft", "energy_above_hull_meV_per_atom": 0, "magnetic_order": "none"}, "notes_on_the_results": {"notes": ["The bands are r²SCAN's, corrected by a fit to HSE06's own levels at 68 k-points. Near the edges the fit misses a point that is left out of it by about 18 meV, on average.", "The bands have a gap of 5.75 eV, against a gap of 4.54 eV in r²SCAN with spin–orbit coupling.", "Within 0.3 eV of their bottom, the conduction bands have minima at a point near k = (0.32, 0.5, 0.36) (2 valleys). Here k is in the reciprocal axes of the conventional cell. Near the valence band's top the fit misses one of HSE06's own levels by 53 meV. Valleys with a barrier of under 15 meV between them count as one.", "The highest power factor is sought among the dopings of 10¹⁷ to 10²¹ per cm³ that give the coefficient the carriers' own sign, and leave the Fermi level within 0.5 eV of the gap. At 900 K it is still rising at one of those limits."]}, "run_times": {"this_property": ["r²SCAN+SOC single point with band energies, 6 runs (12 atoms, 72 k-points): from 17 s (bands at 12 k-points) to 75 s (bands at 87 k-points) on 16 vCPUs, summing to 4.0 min.", "Gaussian-process model of a hybrid's correction to the bands, 5 runs: 2 to 4 s each on 4 vCPUs (AMD EPYC), summing to 14 s.", "HSE06+SOC single point with band energies, 4 runs (12 atoms, 36 k-points, light settings): from 4.0 min (bands at 12 k-points) to 5.4 min (bands at 18 k-points) on 16 vCPUs (AMD EPYC), summing to 18 min.", "BoltzTraP2, band interpolation and Boltzmann transport (12 atoms, 12 bands, 257 irreducible k-points): 12 s on 4 vCPUs (AMD EPYC).", "BoltzTraP2, band interpolation and search for valleys (12 atoms, 12 bands, 257 irreducible k-points): 5 s on 4 vCPUs (AMD EPYC).", "Together these used 6.0 vCPU-hours."]}}